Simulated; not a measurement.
{"formula": "Y3Mg4", "space_group": "P6_3/m", "property": "magnetic ground state among collinear orders", "method": {"name": "r²SCAN", "program": "dft", "known_error": "On metals with no moment on V to Ni or in an f shell in our tests, it told rightly whether a magnet has a net moment or is an antiferromagnet in 4 of 7, gave moments to 7 of 18 that have no magnetic order, and made weak magnets' moments several times too large. Its competing phases and elements may have used any of our builds. Put on one zero, their energies agreed within 0.13 meV per atom in nine of ten, but about one magnetic run in fifty ended in another state."}, "notes": ["The moments are spins alone, and a site's is that within a sphere whose radius is about 0.4 of its atom's shortest bond.", "The polarisation is averaged over about 0.1 eV."], "caution": "Some of these results are doubtful; see the notes after them.", "structure": {"cell": {"a": 9.122, "c": 5.313}, "sites": [["Y", "6h", 0.461, 0.0988, 0.25], ["Mg", "2c", "1/3", "2/3", 0.25], ["Mg", "6h", 0.0475, 0.8173, 0.25]], "relaxed_in": "r²SCAN", "starting_structure": "a calculated one from the Open Quantum Materials Database"}, "values": {"magnetic_order": "ferromagnetic", "kind_of_order_is_decided_in_this_method": false, "net_moment_μB_per_formula_unit": 0.29, "magnetisation_T": 0.018, "site_moments_μB": {"Y": 0.05}, "spin_polarisation_at_fermi_level_percent": 6, "list_of_orders": [{"order": "parallel spins", "energy_meV_per_magnetic_atom": 0}, {"order": "no moments", "energy_meV_per_magnetic_atom": 3.5}]}, "ground_state": {"method": "r²SCAN", "program": "dft", "energy_above_hull_meV_per_atom": 86}, "notes_on_the_results": {"notes": ["By their coarse meshes of k-points, the list's energies can be several meV off.", "Another structure of this formula, one from Alexandria in space group I4/mmm, lies 26 meV per atom below the crystal.", "The magnetic order is undecided, since the lowest states are too close to rank with confidence. The values are for one of them. DFT often gives a metal weak moments that the real one lacks, so this one's may not be real.", "No state is clearly lower than this one, of those found from seven collinear starts. The list's distances and energies, per Y, are from rougher runs with fewer k-points, on the structure relaxed from parallel spins. With the full k-points, and relaxed only where that promised a gain, the best other state lies 2.6 meV per Y higher. One rougher run, whose opposed spins are slight within the atomic spheres, ended 1.7 meV per Y above parallel spins, and isn't counted among the other states."]}}